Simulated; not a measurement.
{"formula": "CaMo2O4", "space_group": "Pmmn", "property": "electronic permittivity and Born charges", "method": {"name": "HSE06 perturbation theory, with the ions held, on the structure from r²SCAN+U (U = 2.7 eV on Mo), in its magnetic order and averaged over that order's domains", "program": "dft", "known_error": "In our tests of HSE06 on 15 magnetic insulators, beside four in which it gave no value or didn't finish, the electronic permittivity was typically 6% from the measured one, and no crystal's mean error was much over 10%, except in two compounds of Eu, whose values were 20 and 51% too high, but no tested crystal had a moment on a 4d or 5d metal."}, "notes": ["The indices and the reflectance, at normal incidence, hold well below the gap and above the vibrations, and the polarisability is by Clausius and Mossotti's relation. A single permittivity is a mean over directions, and the single index and the reflectance follow from the mean electronic permittivity. The principal indices are listed lowest first, and the birefringence is their spread.", "Tensors have x along a and y in the plane of a and b, and a Born tensor is that of the atom at its site's listed position, with a row for each direction of the field. An element's sites are numbered in the structure's order.", "The structure's stability wasn't tested in HSE06.", "The remaining notes are on the crystal's structure and ground state.", "The gap in r²SCAN+U may be too narrow, but a U on Mo or W can also open a gap in a crystal that is really a metal.", "r²SCAN+U can choose the wrong magnetic order, or give one to a crystal that really has none."], "caution": "The crystal's structure or ground state is in some doubt; see the notes after the results.", "values": {"electronic_permittivity": 5.22, "refractive_index": 2.28, "principal_refractive_indices": [1.881, 2.455, 2.467], "birefringence": 0.585, "reflectance_below_the_gap": 0.153, "electronic_polarisability_Å3_per_formula_unit": 13.1, "electronic_permittivity_tensor": [[6.09, 0, 0], [0, 3.54, 0], [0, 0, 6.03]], "born_charges_e": [{"site": "Ca1", "mean": 2.71, "tensor": [[2.01, 0, 0], [0, 3.94, 0], [0, 0, 2.18]]}, {"site": "Ca2", "mean": 2.64, "tensor": [[2.07, 0, 0], [0, 3.87, 0], [0, 0, 1.99]]}, {"site": "Mo1", "mean": 2.82, "tensor": [[3.68, 0.19, 0.2], [0.03, 1.33, 0.01], [0.43, -0.12, 3.46]]}, {"site": "Mo2", "mean": 2.85, "tensor": [[3.41, 0, 0], [0, 1.33, -0.02], [0, 0.23, 3.81]]}, {"site": "O1", "mean": -2.0, "tensor": [[-2.24, 0, 0], [0, -1.59, -0.29], [0, -0.22, -2.15]]}, {"site": "O2", "mean": -2.21, "tensor": [[-2.24, 0, 0], [0, -1.47, -0.24], [0, -0.15, -2.91]]}, {"site": "O3", "mean": -2.07, "tensor": [[-2.32, 0.06, 0.01], [-0.05, -1.75, 0], [-0.12, 0.05, -2.15]]}]}, "structure": {"origin_choice": 2, "cell": {"a": 6.117, "b": 11.341, "c": 5.422}, "sites": [["Ca", "2a", 0.25, 0.25, 0.1504], ["Ca", "2b", 0.25, 0.75, 0.4701], ["Mo", "4c", 0, 0, 0], ["Mo", "4e", 0.25, 0.0117, 0.5161], ["O", "4e", 0.25, 0.1083, 0.8502], ["O", "4e", 0.25, 0.593, 0.1949], ["O", "8g", 0.0035, 0.6078, 0.6686]], "relaxed_in": "r²SCAN+U (U = 2.7 eV on Mo)", "starting_structure": "a calculated one from the Materials Project"}, "ground_state": {"method": "r²SCAN+U", "program": "dft", "energy_above_hull_meV_per_atom": 60, "magnetic_order": "antiferromagnetic"}, "notes_on_the_results": {"notes": ["The remaining notes are on the crystal's structure and ground state.", "The crystal lies 60 meV per atom above another structure of this formula, one from the Materials Project in space group Pnma.", "In its magnetic order, a distortion shifts atoms by up to 0.09 Å, which is averaged out in the structure that is given.", "A U works against bonds between atoms of Mo or W, and favours moments in their place. In this crystal, atoms of Mo or W have moments, and their polyhedra share edges or faces. Not all such neighbours really bond. But if these do, their moments, their couplings and the gap may be false, and a form with shorter bonds may be more stable. An oxide may also seem much more stable than it is: of 36 with such moments, the U lowered the energy above the hull in 28, and by over 100 meV per atom in 11."]}, "run_times": {"this_property": ["HSE06 single point (28 atoms, 8 k-points, spin-polarised): 7.0 min on 16 vCPUs (AMD EPYC).", "HSE06 DFPT permittivity and Born charges with their ground state (28 atoms, 8 k-points, further k-points of its own for the field's response, spin-polarised): 8.4 min on 32 vCPUs (AMD EPYC).", "Together these used 6.4 vCPU-hours."]}}